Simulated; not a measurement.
{"formula": "CaSi7N10", "space_group": "Pc", "property": "phonon spectrum", "method": {"name": "harmonic phonons by finite displacements in r²SCAN", "program": "Our DFT code for the forces and phonopy 4.13 for the interpolation, with our own scripts for the force constants and sums", "known_error": "In our tests of r²SCAN, 11 of 136 crystals with a measured structure had an imaginary mode, and in 7 crystals whose lowest mode was at 20i to 73i cm⁻¹, VASP's lay within 9 cm⁻¹ of it."}, "notes": ["The force constants are from frozen waves at 8 distinct wavevectors, on a superlattice that is at least 13 Å across.", "The LO–TO splitting is from Born charges and ε∞ found by perturbation theory in our DFT code with r²SCAN.", "The optical frequencies at Γ are without the shift of the longitudinal modes.", "The zone's boundary is listed only where a wave doubles the cell.", "The dispersion's lines are in the reciprocal axes of the conventional cell, and run from Γ up to the wave that doubles the primitive cell. A point with * is interpolated, which is least sure for the lowest branches, and can make a real mode imaginary. At ζ = 0 the longitudinal modes have their shift for that direction. Only the lowest and the highest modes are listed, and … stands for the rest.", "A negative frequency is an imaginary one.", "Wavevectors q are in the reciprocal axes of the conventional cell.", "The remaining notes are on the crystal's structure and ground state.", "The gap in r²SCAN is typically 20 to 30% too narrow, by our tests."], "caution": "Some of these results are doubtful; see the notes after them.", "structure": {"cell": {"a": 6.811, "b": 6.754, "c": 9.602, "beta": 105.55}, "sites": [["Ca", "2a", -0.0026, 0.0087, -0.0032], ["Si", "2a", 0.0594, 0.3735, 0.3113], ["Si", "2a", 0.246, 0.369, 0.63], ["Si", "2a", 0.3701, 0.0238, 0.2949], ["Si", "2a", 0.4254, 0.371, 0.9337], ["Si", "2a", 0.5564, 0.0251, 0.6047], ["Si", "2a", 0.6133, 0.3791, 0.238], ["Si", "2a", 0.7995, 0.3963, 0.5471], ["N", "2a", 0.0244, 0.3765, 0.4896], ["N", "2a", 0.1563, 0.1502, 0.288], ["N", "2a", 0.2079, 0.4214, 0.7975], ["N", "2a", 0.3408, 0.1339, 0.6449], ["N", "2a", 0.413, 0.4613, 0.098], ["N", "2a", 0.4565, 0.1182, 0.95], ["N", "2a", 0.5868, 0.1298, 0.2555], ["N", "2a", 0.6231, 0.4979, 0.397], ["N", "2a", 0.7522, 0.1641, 0.5928], ["N", "2a", 0.8312, 0.4229, 0.1831]], "relaxed_in": "r²SCAN", "starting_structure": "a calculated one from the Materials Project"}, "values": {"has_imaginary_modes": true, "most_imaginary_frequency_cm-1": -28, "most_imaginary_at": "q = (1/2, 1/2, 0)", "highest_frequency_cm-1": 1208, "optical_frequencies_at_gamma_cm-1": [58, 93, 111, 128, 161, 177, 182, 198, 205, 211, 221, 228, 235, 240, 254, 271, 275, 295, 298, 302, 315, 315, 333, 336, 349, 351, 354, 359, 368, 371, 380, 385, 391, 392, 401, 409, 410, 421, 425, 428, 430, 434, 443, 445, 464, 471, 478, 484, 498, 501, 516, 538, 540, 555, 591, 606, 624, 633, 639, 657, 660, 674, 684, 695, 705, 716, 720, 729, 740, 750, 763, 783, 823, 830, 841, 856, 857, 868, 870, 881, 883, 894, 902, 908, 919, 924, 934, 945, 955, 958, 965, 972, 981, 987, 1019, 1020, 1045, 1062, 1088, 1088, 1091, 1113, 1136, 1147, 1173], "highest_longitudinal_frequency_at_gamma_cm-1": 1208, "frequencies_at_zone_boundary_cm-1": {"q = (1/2, 1/2, 0)": [-28, 89, 109, 128, 132, 139, 162, 168, 182, 197, 199, 204, 215, 216, 221, 225, 237, 257, 258, 260, 267, 277, 278, 286, 299, 300, 317, 322, 335, 336, 354, 358, 368, 372, 381, 390, 395, 406, 424, 424, 431, 436, 451, 454, 464, 465, 471, 475, 493, 499, 504, 510, 518, 531, 532, 546, 566, 569, 575, 599, 609, 637, 647, 655, 674, 681, 683, 698, 704, 722, 736, 744, 748, 778, 810, 811, 836, 846, 851, 856, 866, 867, 881, 894, 895, 909, 911, 918, 927, 931, 937, 961, 964, 979, 987, 993, 1001, 1003, 1047, 1055, 1065, 1066, 1096, 1097, 1127, 1135, 1192, 1196], "q = (1/2, 0, 0)": [39, 92, 111, 114, 147, 150, 160, 162, 168, 174, 184, 193, 208, 225, 228, 229, 246, 248, 265, 275, 276, 286, 286, 299, 312, 317, 324, 329, 335, 338, 362, 371, 375, 378, 389, 391, 397, 398, 409, 412, 416, 426, 428, 436, 441, 448, 468, 473, 480, 482, 493, 514, 514, 517, 517, 566, 583, 612, 612, 619, 628, 633, 646, 650, 660, 660, 673, 696, 722, 728, 740, 744, 749, 767, 798, 814, 832, 852, 858, 860, 868, 877, 888, 892, 896, 900, 907, 934, 935, 942, 950, 957, 965, 975, 987, 991, 997, 1001, 1024, 1035, 1060, 1090, 1095, 1096, 1135, 1160, 1165, 1178], "q = (0, 1/2, 0)": [58, 79, 103, 111, 120, 140, 152, 162, 166, 185, 187, 204, 212, 219, 219, 225, 233, 254, 258, 264, 267, 278, 286, 294, 306, 320, 321, 335, 346, 362, 363, 368, 373, 375, 379, 387, 396, 408, 418, 419, 423, 427, 436, 440, 443, 448, 464, 474, 474, 482, 486, 502, 508, 516, 542, 569, 589, 596, 600, 605, 606, 633, 646, 661, 672, 686, 697, 707, 713, 716, 722, 734, 760, 773, 794, 820, 834, 841, 861, 861, 870, 871, 872, 877, 900, 901, 906, 916, 933, 936, 945, 948, 960, 970, 983, 989, 1011, 1037, 1046, 1053, 1058, 1078, 1089, 1089, 1132, 1141, 1195, 1198], "q = (1/2, 1/2, 1/2)": [68, 68, 125, 125, 138, 138, 166, 166, 183, 183, 193, 193, 209, 209, 231, 231, 244, 244, 258, 258, 275, 275, 288, 288, 299, 299, 315, 315, 329, 329, 346, 346, 385, 385, 392, 392, 411, 411, 424, 424, 433, 433, 450, 450, 455, 455, 470, 470, 490, 490, 509, 509, 521, 521, 540, 540, 560, 560, 602, 602, 633, 633, 654, 654, 668, 668, 690, 690, 707, 707, 738, 738, 772, 772, 810, 810, 840, 840, 857, 857, 871, 871, 885, 885, 891, 891, 917, 917, 934, 934, 945, 945, 970, 970, 990, 990, 1007, 1007, 1052, 1052, 1065, 1065, 1097, 1097, 1132, 1132, 1193, 1193], "q = (1/2, 0, 1/2)": [70, 70, 129, 129, 144, 144, 158, 158, 172, 172, 190, 190, 205, 205, 235, 235, 250, 250, 259, 259, 282, 282, 297, 297, 315, 315, 317, 317, 347, 347, 361, 361, 380, 380, 391, 391, 399, 399, 410, 410, 421, 421, 434, 434, 446, 446, 459, 459, 483, 483, 500, 500, 524, 524, 544, 544, 592, 592, 614, 614, 634, 634, 643, 643, 668, 668, 688, 688, 723, 723, 740, 740, 760, 760, 807, 807, 847, 847, 859, 859, 875, 875, 878, 878, 902, 902, 922, 922, 940, 940, 952, 952, 962, 962, 983, 983, 1009, 1009, 1035, 1035, 1074, 1074, 1094, 1094, 1147, 1147, 1173, 1173], "q = (0, 0, 1/2)": [80, 80, 92, 92, 114, 114, 145, 145, 170, 170, 194, 194, 213, 213, 231, 231, 259, 259, 269, 269, 296, 296, 306, 306, 317, 317, 330, 330, 338, 338, 365, 365, 375, 375, 389, 389, 397, 397, 406, 406, 423, 423, 434, 434, 441, 441, 450, 450, 489, 489, 501, 501, 524, 524, 546, 546, 563, 563, 622, 622, 641, 641, 652, 652, 671, 671, 692, 692, 718, 718, 737, 737, 760, 760, 811, 811, 841, 841, 859, 859, 874, 874, 884, 884, 908, 908, 923, 923, 944, 944, 948, 948, 967, 967, 984, 984, 1011, 1011, 1060, 1060, 1075, 1075, 1092, 1092, 1123, 1123, 1164, 1164], "q = (0, 1/2, 1/2)": [84, 84, 106, 106, 152, 152, 165, 165, 181, 181, 201, 201, 208, 208, 220, 220, 227, 227, 262, 262, 282, 282, 291, 291, 314, 314, 326, 326, 333, 333, 356, 356, 376, 376, 383, 383, 401, 401, 419, 419, 429, 429, 438, 438, 445, 445, 465, 465, 475, 475, 490, 490, 516, 516, 577, 577, 597, 597, 617, 617, 625, 625, 644, 644, 658, 658, 692, 692, 714, 714, 729, 729, 772, 772, 810, 810, 839, 839, 860, 860, 870, 870, 881, 881, 902, 902, 914, 914, 935, 935, 951, 951, 965, 965, 988, 988, 1010, 1010, 1052, 1052, 1068, 1068, 1092, 1092, 1147, 1147, 1182, 1182]}, "dispersion_cm-1": {"(ζ, 0, 0)": {"ζ = 0": [0, 0, 0, 60, 93, 111, 145, 164, 177, 182, 202, 205, 211, 221, 228, 235, 241, "…", 1091, 1136, 1147, 1166, 1179], "ζ = 1/4*": [44, 72, 76, 94, 116, 122, 148, 169, 170, 179, 191, 200, 208, 220, 229, "…", 1093, 1134, 1154, 1165, 1179], "ζ = 1/2": [39, 92, 111, 114, 147, 150, 160, 162, 168, 174, 184, 193, 208, 225, 228, "…", 1096, 1135, 1160, 1165, 1178]}, "(0, ζ, 0)": {"ζ = 0": [0, 0, 0, 58, 95, 112, 128, 161, 177, 190, 198, 208, 211, 221, 228, 235, 240, "…", 1097, 1113, 1144, 1173, 1208], "ζ = 1/4*": [53, 66, 74, 101, 112, 118, 126, 159, 179, 185, 197, 199, 205, 208, 216, "…", 1090, 1123, 1143, 1182, 1205], "ζ = 1/2": [58, 79, 103, 111, 120, 140, 152, 162, 166, 185, 187, 204, 212, 219, 219, "…", 1089, 1132, 1141, 1195, 1198]}, "(0, 0, ζ)": {"ζ = 0": [0, 0, 0, 93, 98, 111, 129, 161, 177, 182, 198, 205, 212, 225, 229, 235, 241, "…", 1091, 1117, 1136, 1147, 1174], "ζ = 1/4*": [49, 50, 82, 93, 109, 111, 130, 150, 167, 181, 193, 203, 205, 227, 228, "…", 1094, 1119, 1130, 1154, 1172], "ζ = 1/2": [80, 80, 92, 92, 114, 114, 145, 145, 170, 170, 194, 194, 213, 213, 231, 231, 259, 259, 269, 269, 296, 296, 306, 306, 317, 317, 330, 330, 338, 338, "…", 1060, 1060, 1075, 1075, 1092, 1092, 1123, 1123, 1164, 1164]}}, "density_of_states": {"bin_width_cm-1": 100, "percent_of_modes": [2, 8, 11, 13, 13, 7, 9, 6, 10, 10, 7, 4, 0], "percent_imaginary": "<0.1"}, "mean_frequency_cm-1": null, "zero_point_energy_meV_per_atom": null, "vibrational_entropy_J_per_K_mol_atoms": null, "isochoric_heat_capacity_J_per_K_mol_atoms": null}, "ground_state": {"method": "r²SCAN", "program": "our DFT code", "energy_above_hull_meV_per_atom": 54, "magnetic_order": "none"}, "notes_on_the_results": {"notes": ["There are imaginary modes at 1 of the 8 wavevectors that were calculated. The lowest calculated mode is 28i cm⁻¹ at q = (1/2, 1/2, 0). It has 68% of its kinetic energy on Ca, 17% on N and 15% on Si. Ca moves furthest. So the crystal would distort at 0 K, unless zero-point motion prevents it. Heat can make such a structure stable, which harmonic phonons can't show.", "The sums over the modes don't count as values, since they need every mode to be real. With every imaginary mode taken as a real one of the same size, the sums over the zone give a mean frequency of 585 cm⁻¹, a zero-point energy of 108.9 meV per atom, and at 298 K an entropy of 11.1 and a heat capacity of 13.9 J/(K·mol of atoms). The lowest gap in the spectrum runs from 1105 to 1113 cm⁻¹."]}, "run_times": {"this_property": ["Our DFT code, r²SCAN single point (36 atoms, 32 k-points): 50 s on 4 vCPUs (Intel Xeon).", "Our DFT code, r²SCAN single point, 486 runs: from 6 s (36 atoms, 32 k-points) to 61 s (72 atoms, 16 k-points) on 16 vCPUs, summing to 2.2 h.", "Our DFT code, r²SCAN DFPT permittivity and Born charges with their ground state (36 atoms, 24 k-points, further k-points of its own for the field's response): 21 s on 16 vCPUs (AMD EPYC).", "phonopy, phonon spectrum and thermal properties from given force constants (36 atoms): 32 s on 4 vCPUs (Intel Xeon).", "phonopy, phonon density of states from given force constants (36 atoms): 4 s on 4 vCPUs (Intel Xeon).", "phonopy, phonon dispersion from given force constants (36 atoms): 2 s on 4 vCPUs (Intel Xeon).", "Together these used 36 vCPU-hours."]}}